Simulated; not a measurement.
{"formula": "CuNi2(PO4)2", "space_group": "P-1", "property": "relaxed structure and formation energy", "method": {"name": "r²SCAN+U (U = 3 eV on Cu and 2.4 eV on Ni)", "program": "dft", "known_error": "On oxides, oxysalts and halides of mono- and divalent Cu in our tests, each left out of the fit of its elements' energies, it missed measured formation enthalpies by 0.02 eV per atom on average. Its competing phases and elements may have used one too. Put on one zero, their energies agreed within 0.13 meV per atom in nine of ten, but about one magnetic run in fifty ended in another state."}, "notes": ["A learned potential took the relaxation's first steps, and DFT finished it. No distortion of lower symmetry was looked for, except any that an order of spins or orbitals brings, so the crystal may be unstable against one.", "The hull is built from a list of measured and predicted phases of these elements, in the same method. Most of those were relaxed by a learned potential and then loosely by DFT, which in a few left the potential's cell as it was.", "The energies of the metals with a U, and of O₂, F₂ and Cl₂, each have a shift that is fitted to measured formation enthalpies.", "A label such as O1 counts that element's sites, in the structure's order.", "The formation energy is relative to Cu's fitted energy, Ni's fitted energy, black P (measured enthalpies usually start from red P or else from white P, which lies higher) and O₂'s fitted energy.", "Its gap is called direct or indirect in the zone of the magnetic cell, which is twice as large as the crystal's primitive cell and folds its bands.", "In our tests on ten oxides and oxychlorides of divalent Cu, the gap in r²SCAN with a U missed measured ones by 0.4 eV on average, and was from 1.0 too narrow to 0.4 too wide.", "r²SCAN+U can choose the wrong magnetic order, or give one to a crystal that really has none.", "Where Cu is beyond divalent, the gap and the moments can be false: r²SCAN with a U gave both to LaCuO₃, whose films are paramagnetic metals (Wang et al., arXiv:2504.07369, 2025)."], "caution": "Some of these results are doubtful; see the notes after them.", "structure": {"cell": {"a": 4.765, "b": 5.3, "c": 6.377, "alpha": 72.29, "beta": 86.82, "gamma": 68.22}, "sites": [["Cu", "1a", 0, 0, 0], ["Ni", "2i", 0.2995, 0.2462, 0.302], ["P", "2i", 0.3585, 0.3583, 0.774], ["O", "2i", 0.1446, 0.6632, 0.6694], ["O", "2i", 0.2415, 0.2216, -0.0043], ["O", "2i", 0.3248, 0.6422, 0.1745], ["O", "2i", 0.3945, 0.1672, 0.6257]], "relaxed_in": "r²SCAN+U (U = 3 eV on Cu and 2.4 eV on Ni)", "before_relaxation": {"source": "a calculated one from the Open Quantum Materials Database", "space_group": "P-1", "cell": {"a": 4.739, "b": 5.26, "c": 6.343, "alpha": 71.8, "beta": 86.2, "gamma": 68.44}, "sites": [["Cu", "1a", 0, 0, 0], ["Ni", "2i", 0.2954, 0.2435, 0.3069], ["P", "2i", 0.3591, 0.3584, 0.7739], ["O", "2i", 0.1483, 0.6668, 0.6623], ["O", "2i", 0.2395, 0.2237, 0.0005], ["O", "2i", 0.3212, 0.6412, 0.1781], ["O", "2i", 0.3889, 0.1606, 0.6294]]}}, "values": {"formation_energy_eV_per_atom": -1.908, "energy_above_hull_meV_per_atom": 14, "band_gap_eV": 2.29, "gap_is_direct": false, "least_direct_gap_eV": 2.42, "density_g_per_cm3": 4.33, "volume_Å3_per_atom": 10.93, "magnetic_order": "antiferromagnetic", "kind_of_order_is_decided_in_this_method": true, "net_moment_μB_per_formula_unit": 0.0, "dimensions_of_bonding": 3, "is_polar": false, "nearest_neighbours_Å": {"P–O": 1.51, "Cu–O": 1.92, "Ni–O": 2.0}, "neighbours": {"Cu": "4 O (2 at 1.92 and 2 at 1.99 Å) [CuO₄ square]", "Ni": "5 O at 2.00 to 2.06 Å [distorted NiO₅ trigonal bipyramid]", "P": "4 O (1 at 1.51, 1 at 1.54 and 2 at 1.56 Å)", "O1": "1 P at 1.51 Å and 1 Ni at 2.00 Å (P–O–Ni 118°)", "O2 and O3": "1 P at 1.56 Å, 1 Cu at 1.92 to 1.99 Å and 1 Ni at 2.04 to 2.05 Å", "O4": "1 P at 1.54 Å and 2 Ni at 2.02 and 2.06 Å"}, "shortest_distances_of_other_pairs_Å": {"Ni–Ni": 3.11, "Cu–Ni": 3.27}, "lowest_mixture_of_other_formulas": [{"formula": "Ni3(PO4)2", "space_group": "P2_1/c", "share_of_atoms": 0.667, "formation_energy_eV_per_atom": -1.996, "structure_is_from": "the Materials Project"}, {"formula": "Cu3(PO4)2", "space_group": "P-1", "share_of_atoms": 0.333, "formation_energy_eV_per_atom": -1.772, "structure_is_from": "the Materials Project"}], "energy_above_that_mixture_meV_per_atom": 13}, "notes_on_the_results": {"notes": ["Through its 4 O, Cu shares corners with 4 Ni and 4 P. Through its 5 O, Ni shares an edge with 1 Ni, and corners with 2 Cu and 5 P. Through its 4 O, P shares corners with 2 Cu and 5 Ni.", "The crystal lies 14 meV per atom above another structure of this formula, one from the Materials Project in space group P2_1/c. That structure has a formation energy of −1.923 eV per atom and 10.9 Å³ per atom, and is listed with 26 atoms in its primitive cell. On its own mesh of k-points, that structure's gap is 2.2 eV in r²SCAN+U (a full calculation may find another magnetic order, and a gap that differs by about 1 eV). The Materials Project or the COD lists a sample in that space group.", "Occupations of the d shells' natural orbitals, out of 1 for each spin, with U = 3 eV on Cu and 2.4 eV on Ni: Cu, majority 1.00 × 3, 0.99, 0.98 and minority 1.00 × 3, 0.98, 0.32; Ni, majority 1.00 × 4, 0.99 and minority 1.00 × 3, 0.13, 0.09.", "The electrons with a U may settle in several states, and this is the lowest that a search found in this cell."]}, "run_times": {"relaxation_and_ground_state": ["The learned potential PET-OMat, first guess at the structure, which DFT may not use (13 atoms): 12 s on 4 vCPUs (AMD EPYC).", "r²SCAN+U single point, 10 runs (13 atoms): from 9 s (75 k-points, light settings) to 24 s (75 k-points, spin-polarised, light settings) on 4 vCPUs (AMD EPYC), summing to 3.0 min.", "r²SCAN+U single point, 20 runs (spin-polarised): from 9 s (26 atoms, 24 k-points, light settings) to 48 s (26 atoms, 168 k-points) on 16 vCPUs (AMD EPYC), summing to 5.6 min.", "r²SCAN+U search for the lowest filling of the orbitals, 2 runs (spin-polarised, light settings): 15 s (26 atoms, 12 k-points) and 47 s (13 atoms, 18 k-points) on 4 vCPUs (AMD EPYC).", "r²SCAN+U relaxation, 2 runs (spin-polarised): 18 s (13 atoms, 75 k-points, 6 steps) and 91 s (26 atoms, 168 k-points, 5 steps) on 16 vCPUs (AMD EPYC).", "r²SCAN+U single point with band energies, 3 runs (26 atoms, 168 k-points, spin-polarised): from 33 s (bands at 15 k-points) to 2.7 min (bands at 159 k-points) on 16 vCPUs (AMD EPYC), summing to 4.1 min.", "Together these used 3.3 vCPU-hours."]}}